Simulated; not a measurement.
{"formula": "AuZn4", "space_group": "I4/m", "property": "orbital make-up of the electronic states", "method": {"name": "r²SCAN, with Löwdin's projections of the states", "program": "our DFT code", "known_error": "In our tests on 61 crystals, our DFT code and VASP agreed within 0.05 eV on a centre and 1 point on a share nine times in ten, but another choice of orbitals often changes a share by 10 to 60% of itself, and typically moves a centre by 0.1 eV, or by 0.3 for an early metal's d and 0.7 for a metal's p."}, "notes": ["Our DFT code projects the states on free atoms' orbitals, made orthogonal by Löwdin's method, and our own script averages over energy, so counts and shares are approximate.", "A shell's centre is the mean energy of the middle 80% of its filled states, over all its element's atoms, and its marks are the means around their 10% and 90% points. Its count includes its share of the bonds, so a formally empty shell has one too.", "In our tests against measurement (in arXiv:1505.05245 and arXiv:2007.11150), r²SCAN put the d states of Zn and Cd 1.6 to 3.2 eV too high.", "Energies are from the Fermi level, and states are counted down to −12 eV, or −17 for Zn 3d. A shell may have gaps between its marks, so its centre is a mean and needn't be a level. Weight in a distant band can pull a mark far out, and the centre too.", "Densities of states are of both spins, and are converged to about 5%, except beside narrow peaks and in dips. Those at the Fermi level are averaged over about 0.1 eV, so beside a steep edge they take in its tail.", "These states are calculated without spin–orbit coupling, which would split Au 5d."], "caution": "Some of these results are doubtful; see the notes after them.", "structure": {"cell": {"a": 6.182, "c": 3.83}, "sites": [["Au", "2a", 0, 0, 0], ["Zn", "8h", 0.1941, 0.4019, 0]], "relaxed_in": "r²SCAN", "starting_structure": "a calculated one from the Alexandria database"}, "values": {"filled_shells": {"Au 5d": {"electrons_per_atom": 9.8, "centre_eV": -5.69, "lower_mark_eV": -7.7, "upper_mark_eV": -4.4}, "Zn 3d": {"electrons_per_atom": 10.0, "centre_eV": -8.13, "lower_mark_eV": -8.8, "upper_mark_eV": -7.4}}, "states_at_the_fermi_level_per_eV_per_atom": 0.23, "mean_states_per_eV_per_atom_in_ranges_from_the_fermi_level": {"−1.5 to 0 eV": 0.23, "−0.3 to 0 eV": 0.22, "0 to 0.3 eV": 0.28, "0 to 1.5 eV": 0.29}, "shares_at_the_fermi_level_percent": {"Au 5d": 4, "Zn 3d": 2, "the rest": 93}, "states_at_the_fermi_level_per_eV_per_atom_of_its_element": {"Au 5d": 0.05, "Zn 3d": 0.006}}, "ground_state": {"method": "r²SCAN", "program": "our DFT code", "energy_above_hull_meV_per_atom": 41, "magnetic_order": "none"}, "notes_on_the_results": {"notes": ["Within 1.5 eV of the Fermi level the density of states, per eV and atom and averaged over about 0.1 eV, is highest (0.31) at +0.30 eV. Within 1.5 eV of the Fermi level it is lowest (0.22) at −1.40 eV.", "The rest of the states lies in shells that aren't named, such as most elements' outer s, or in no orbital, as between the atoms. At the Fermi level it is so large that the named shells are a poor description. Most metals' empty p shells aren't projected on, so their neighbours' counts and shares take in part of that weight."]}, "run_times": {"this_property": ["Our DFT code, r²SCAN single point with density of states (5 atoms, 11×11×11 k-mesh, 20×20×20 k-mesh for the density of states): 17 s on 16 vCPUs (AMD EPYC)."]}}